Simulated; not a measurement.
{"series": "Ions by the loss of Me from M(C5Me5)Me, in the gas", "what_changes": "the central atom, M", "about": "These values are gathered from the members' own records, and the series may have further members that aren't given here. A pair of members is compared in the methods that have both. The methods disagree on it if two put it in opposite orders, each by more than any stated margin, and it's otherwise too close to tell if one is within that margin. Signs are counted likewise. A percentage is null where the mean size is within the margin. Agreement between methods doesn't show that they're right.", "quantities": [{"quantity": "the threshold at 0 K of dissociative attachment, with the electron on what is lost, in eV", "methods_and_checks": ["A threshold is the least energy that an electron has to bring for the parts at rest, with no barrier or resonance calculated, and a negative one means that the step gives out energy. Single points in PySCF, in a triple-zeta basis with diffuse functions (quadruple zeta for CCSD(T)), on ωB97X-D3(BJ) structures, with a shared spin–orbit shift and, unless the value is vertical, zero-point energy. A member may never have been made. Each ion has the lowest form that any start reached. Other isomers weren't searched for, and may lie lower. Thresholds of attachment aren't checked against measurements."], "members": [{"member": "e⁻ + Al(C5Me5)Me → Al(C5Me5) + CH3⁻", "ωB97M-V": 0.96, "PBE0-D3(BJ)": 1.25, "r²SCAN-D4": 1.3, "B2GP-PLYP-D3(BJ)": 1.09}, {"member": "e⁻ + Ga(C5Me5)Me → Ga(C5Me5) + CH3⁻", "ωB97M-V": 0.3, "PBE0-D3(BJ)": 0.49, "r²SCAN-D4": 0.49, "B2GP-PLYP-D3(BJ)": 0.37}, {"member": "e⁻ + In(C5Me5)Me → In(C5Me5) + CH3⁻", "ωB97M-V": 0.27, "PBE0-D3(BJ)": 0.41, "r²SCAN-D4": 0.42, "B2GP-PLYP-D3(BJ)": 0.25}], "agreement": {"margin": 0.05, "all methods": {"on_each_member's_sign": {"agree": 3, "disagree": 0}, "on_each_pair's_order": {"agree": 2, "disagree": 0, "too_close_to_tell": 1}}, "PBE0-D3(BJ) against ωB97M-V": {"on_each_member's_sign": {"agree": 3, "disagree": 0}, "on_each_pair's_order": {"agree": 2, "disagree": 0, "too_close_to_tell": 1}, "mean_difference": 0.207, "mean_absolute_difference_as_percent_of_the_mean_size": 40.5, "mean_absolute_difference_in_changes_between_members_as_percent_of_their_mean_size": 21.7}, "r²SCAN-D4 against ωB97M-V": {"on_each_member's_sign": {"agree": 3, "disagree": 0}, "on_each_pair's_order": {"agree": 2, "disagree": 0, "too_close_to_tell": 1}, "mean_difference": 0.227, "mean_absolute_difference_as_percent_of_the_mean_size": 44.4, "mean_absolute_difference_in_changes_between_members_as_percent_of_their_mean_size": 27.5}, "B2GP-PLYP-D3(BJ) against ωB97M-V": {"on_each_member's_sign": {"agree": 3, "disagree": 0}, "on_each_pair's_order": {"agree": 2, "disagree": 0, "too_close_to_tell": 1}, "mean_difference": 0.06, "mean_absolute_difference_as_percent_of_the_mean_size": 14.4, "mean_absolute_difference_in_changes_between_members_as_percent_of_their_mean_size": 21.7}}}, {"quantity": "the threshold at 0 K of dissociative ionisation, in eV", "methods_and_checks": ["A threshold is the least energy that an electron has to bring for the parts at rest, with no barrier or resonance calculated, and a negative one means that the step gives out energy. Single points in PySCF, in a triple-zeta basis with diffuse functions (quadruple zeta for CCSD(T)), on ωB97X-D3(BJ) structures, with a shared spin–orbit shift and, unless the value is vertical, zero-point energy. A member may never have been made. Each ion has the lowest form that any start reached. Other isomers weren't searched for, and may lie lower. The check that follows covers only the members that are marked as within it. On 16 measured thresholds of dissociative ionisation (of halomethanes, three hydrides and three carbonyls), ωB97M-V is off by a mean of 0.25 eV (2.1%), which passes the limit of 3% that was set beforehand, as do its trends."], "members": [{"member": "e⁻ + Al(C5Me5)Me → Al(C5Me5)⁺ + CH3 + 2 e⁻", "ωB97M-V": 8.14, "PBE0-D3(BJ)": 8.06, "r²SCAN-D4": 7.95, "B2GP-PLYP-D3(BJ)": 8.04}, {"member": "e⁻ + Ga(C5Me5)Me → Ga(C5Me5)⁺ + CH3 + 2 e⁻", "note": "Ga(C5Me5)⁺ keeps 1 imaginary mode, of up to 96i cm⁻¹, which pushing the atoms that way didn't remove.", "ωB97M-V": 7.51, "PBE0-D3(BJ)": 7.44, "r²SCAN-D4": 7.45, "B2GP-PLYP-D3(BJ)": 7.49}, {"member": "e⁻ + In(C5Me5)Me → In(C5Me5)⁺ + CH3 + 2 e⁻", "ωB97M-V": 7.2, "PBE0-D3(BJ)": 7.05, "r²SCAN-D4": 7.05, "B2GP-PLYP-D3(BJ)": 7.07}], "agreement": {"margin": 0.05, "all methods": {"on_each_member's_sign": {"agree": 3, "disagree": 0}, "on_each_pair's_order": {"agree": 3, "disagree": 0}}, "PBE0-D3(BJ) against ωB97M-V": {"on_each_member's_sign": {"agree": 3, "disagree": 0}, "on_each_pair's_order": {"agree": 3, "disagree": 0}, "mean_difference": -0.1, "mean_absolute_difference_as_percent_of_the_mean_size": 1.3, "mean_absolute_difference_in_changes_between_members_as_percent_of_their_mean_size": 8.5}, "r²SCAN-D4 against ωB97M-V": {"on_each_member's_sign": {"agree": 3, "disagree": 0}, "on_each_pair's_order": {"agree": 3, "disagree": 0}, "mean_difference": -0.133, "mean_absolute_difference_as_percent_of_the_mean_size": 1.8, "mean_absolute_difference_in_changes_between_members_as_percent_of_their_mean_size": 13.8}, "B2GP-PLYP-D3(BJ) against ωB97M-V": {"on_each_member's_sign": {"agree": 3, "disagree": 0}, "on_each_pair's_order": {"agree": 3, "disagree": 0}, "mean_difference": -0.0833, "mean_absolute_difference_as_percent_of_the_mean_size": 1.1, "mean_absolute_difference_in_changes_between_members_as_percent_of_their_mean_size": 11.7}}}]}